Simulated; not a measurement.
{"fragment": "CH3C(C)NCCH2", "formula": "C5H5N", "face": "η₂-CuAl(001)", "about": "Part of a network of reactions for the thermal atomic layer deposition of CuAl on itself. The slab was cut from the crystal at rev-vdW-DF2's lattice (a = 12.064, b = 4.085, c = 6.914 Å), and is 11.3 Å thick, with its lowest 70% of atoms held and Al and Cu outermost. That cell is monoclinic, with β = 124.9°. In rev-vdW-DF2 it had the lowest surface energy of 43 endings of 6 low-index faces that aren't polar, each in its smallest cell, at chemical potentials midway between those of the film's equilibria with its two neighbouring solids. In rev-vdW-DF2's tests of this slab with Cl, CO and an adatom, a finer k-mesh than the energies' moved an energy of adsorption by up to 0.02 eV (1.6%), a wider cell (where the site was the same) by 0.01 eV (1.1%), and more held layers by 0.05 eV (3.6%), where the percentages are of those energies' mean size. The film is taken to be this form of the crystal, though it may grow in another, or be amorphous.", "method": "Plane-wave PAW DFT. rev-vdW-DF2 made the structures and vibrations, from starts that learned potentials proposed, and r²SCAN+rVV10, optB88-vdW and RPBE are single points on those structures. optB88-vdW is close kin to rev-vdW-DF2, so their agreement shows little, and RPBE has no dispersion, so it binds large fragments too weakly. A star marks what is adsorbed. Each fragment is alone in its cell on a clean face, where a film that grows is crowded and rough. Energies are electronic, with no zero-point energy unless they say so. The slab is Al60Cu55, with its lowest 80 atoms held, in a cell of 1.23 nm² by 27.5 Å, with a dipole correction. Its k-mesh is 2×2 shifted for structures and 3×3 shifted for energies, which are extrapolated from a Gaussian smearing of 0.2 eV. Each energy had a search for lower electronic states. rev-vdW-DF2's also tested for a magnet, and the other methods have spin only where it found one. Free molecules and solids were relaxed in rev-vdW-DF2 too, in cells and meshes of their own, and each method has one cutoff for them and the slab. Atoms count as bonded within 1.22 times the sum of their covalent radii plus 0.1 Å, and hollows of different stacking aren't told apart. Wavenumbers are with the slab held still, so by the reduced mass the stretch of a bond to one of its atoms is too low, by up to about half where that atom is much the lighter.", "search": "The learned potential PET-MAD relaxed 112 starts, which were made by docking it at random sites. It then tried 96 changes to the lowest. Another learned potential relaxed 144 more starts. DFT relaxed 3 of the proposed structures.", "known_errors": ["Against 9 binding energies of H, O and small molecules on Ru, Rh and Ir, derived from measurements, the mean absolute error was 0.33 eV (29% of the mean size) in rev-vdW-DF2, 0.49 (43%) in r²SCAN+rVV10, 0.33 (29%) in optB88-vdW and 0.29 (25%) in RPBE. In rev-vdW-DF2, all of them were too strong. RPBE's error is mostly that of NH₃ and two alkanes, which it binds too weakly or not at all. In rev-vdW-DF2, 7 differences between them of over 0.2 eV (0.61 on average) were 25% off, and 100% had the right sign. So rev-vdW-DF2 missed our pass mark (0.2 eV and 25%, with differences under 50% off and 85% right in sign). Trends between faces are barely tested. No measured case had a halogen, a precursor or a large ligand, or was on Mo or a compound.", "A random 75 early fragments were searched again, about three times as hard and from another seed. In rev-vdW-DF2 that found a state over 0.1 eV lower (3% of a mean formation energy) in 6 of them, by at most 0.8 eV. The larger ones among them had had about 50 to 65 starts on PET-MAD, where later ones have 112."], "first_starts_that_became_something_else_on_PET-MAD": {"cyclo[C(CH2)CC(CH3)N]*": 3, "cyclo[C(CH3)CHCHCN]*": 1, "cyclo[C(CH3)CCH2CN]*": 1}, "formation_energy_eV": {"reaction": "5 CH4(g) + NH3(g) → CH3C(C)NCCH2* + 9 H2(g)", "rev-vdW-DF2": 5.86, "r²SCAN+rVV10": 6.63, "optB88-vdW": 5.62, "RPBE": 7.7, "range": "2.08 eV, 32% of their mean size (1.01 eV without RPBE)", "signs": "agree"}, "in_rev-vdW-DF2": {"bonded": "C to 2 Al and 2 Cu; C to 1 Al and 1 Cu; N to 1 Al; C to 1 Al (×2)", "bonds_to_the_slab_Å": {"C1–Al(s)": [1.94, 2.08], "C1–Cu(s)": [2.13, 2.25], "C2–Cu(s)": [2.38], "C2–Al(s)": [2.41], "N7–Al(s)": [1.93], "C8–Al(s)": [2.09], "C9–Al(s)": [2.15]}, "own_bonds_Å": {"C1–C2": 1.41, "C2–C3": 1.51, "C2–N7": 1.45, "N7–C8": 1.34, "C8–C9": 1.43}, "bader_charge_e": -2.96, "bader_charges_e": {"C1": -1.41, "C2": 0.24, "C3": 0.03, "N7": -1.36, "C8": -0.05, "C9": -0.51}, "work_function_eV": {"clean": 4.09, "with_it": 3.88}, "d_band_centre_of_the_bonded_atoms_when_clean_eV": -3.45, "largest_move_of_a_slab_atom_Å": 0.54, "poses_and_their_eV_above_it_on_the_structures_mesh": [["C to 2 Al and 2 Cu; C to 1 Al and 1 Cu; N to 1 Al; C to 1 Al (×2)", 0.0], ["C to 2 Al and 2 Cu; C to 1 Al (×2); N to 1 Al", 0.44], ["C to 2 Al and 2 Cu; C to 1 Al (×2)", 0.56]], "structure_Å": "C1 0.00 0.00 0.98; C2 1.04 0.16 1.92; C3 1.21 -0.63 3.20; H4 1.98 -1.41 3.12; H5 0.26 -1.12 3.45; H6 1.49 0.04 4.02; N7 1.81 1.36 1.68; C8 3.15 1.49 1.67; C9 4.04 0.44 2.08; H10 3.72 -0.28 2.84; H11 5.09 0.75 2.21; Al(s) -0.98 -1.40 0.07; Cu(s) 1.57 -0.92 -0.14; Cu(s) -1.71 1.10 0.01; Al(s) 0.79 1.69 0.08; Al(s) 3.88 2.83 0.25; Al(s) 4.10 -0.61 0.21"}, "run_times": ["a search for a fragment's poses with the learned potential PET-MAD (126 atoms): 964 s on 16 vCPUs (Intel Xeon).", "relaxations with a learned potential, and not DFT (126 atoms): 35 s on one shared H100.", "rev-vdW-DF2 relaxation of a slab, 4 runs (115 to 126 atoms): 109 to 308 s each on 16 vCPUs (AMD EPYC, Intel Xeon).", "rev-vdW-DF2 single point on a slab, with a search for lower electronic states, 3 runs (115 to 126 atoms): 61 to 696 s each on 16 vCPUs (Intel Xeon).", "r²SCAN+rVV10 single point on a slab, with a search for lower electronic states, 2 runs (115 to 126 atoms): 171 to 192 s each on 16 vCPUs (AMD EPYC).", "optB88-vdW single point on a slab, with a search for lower electronic states, 2 runs (115 to 126 atoms): 116 to 266 s each on 16 vCPUs (AMD EPYC, Intel Xeon).", "RPBE single point on a slab, with a search for lower electronic states, 2 runs (115 to 126 atoms): 43 to 60 s each on 16 vCPUs (AMD EPYC).", "rev-vdW-DF2 force constants of an adsorbate by finite differences in the DFT code, 2 runs (126 atoms): 845 to 1,069 s each on 16 vCPUs (AMD EPYC, Intel Xeon)."]}